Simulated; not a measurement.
{"formula": "Ba3Sn2O7", "space_group": "I4/mmm", "property": "phonon spectrum", "method": {"name": "harmonic phonons by finite displacements in r²SCAN", "program": "The DFT code for the forces and phonopy 4.13 for the interpolation, with our own scripts for the force constants and sums", "known_error": "In our tests of r²SCAN on insulators without moments, the highest optical frequency at Γ, without any longitudinal shift, was typically 1.3% from the measured one (91 crystals) and the entropy at 298 K 1.2% (62), with nine in ten within about 6 and 4%, but one soft polar mode was 30% too low."}, "notes": ["The force constants are from frozen waves at 10 distinct wavevectors, on a superlattice that is at least 11 Å across.", "The LO–TO splitting is from Born charges and ε∞ found by perturbation theory with r²SCAN.", "The optical frequencies at Γ are without the shift of the longitudinal modes.", "The sums over the modes are given whether or not the crystal survives to each temperature, and leave out anharmonicity and thermal expansion.", "An instability between the calculated wavevectors could be missed, as could a weak one to a uniform strain.", "The Debye temperature is that of a Debye spectrum with the same mean frequency, and can lie far from the usual one, which rests on the sound waves.", "The dispersion's lines are in the reciprocal axes of the conventional cell, and run from Γ up to the wave that doubles the primitive cell. At ζ = 0 the longitudinal modes have their shift for that direction.", "Wavevectors q are in the reciprocal axes of the conventional cell.", "The values leave out spin–orbit coupling.", "The remaining notes are on the crystal's structure and ground state.", "The gap in r²SCAN is typically 20 to 30% too narrow, by our tests."], "structure": {"cell": {"a": 4.148, "c": 21.564}, "sites": [["Ba", "2a", 0, 0, 0], ["Ba", "4e", 0, 0, 0.1853], ["Sn", "4e", 0, 0, 0.4038], ["O", "2b", 0, 0, 0.5], ["O", "4e", 0, 0, 0.3084], ["O", "8g", 0, 0.5, 0.0952]], "relaxed_in": "r²SCAN", "starting_structure": "a calculated one from the Open Quantum Materials Database"}, "values": {"has_imaginary_modes": false, "highest_frequency_cm-1": 733, "optical_frequencies_at_gamma_cm-1": [73, 73, 86, 86, 128, 128, 129, 129, 133, 140, 146, 191, 220, 220, 233, 233, 246, 246, 252, 255, 255, 261, 261, 268, 309, 411, 527, 551, 607, 607, 608, 608, 658], "highest_longitudinal_frequency_at_gamma_cm-1": 687, "frequencies_at_zone_boundary_cm-1": {"q = (0, 0, 1)": [35, 35, 56, 56, 75, 92, 92, 94, 127, 127, 130, 130, 150, 155, 207, 223, 223, 229, 229, 246, 246, 251, 255, 255, 262, 262, 269, 402, 414, 546, 600, 607, 607, 608, 608, 686], "q = (1/2, 0, 1/2)": [83, 84, 91, 94, 96, 103, 111, 113, 129, 131, 141, 147, 166, 184, 199, 224, 232, 249, 251, 262, 266, 268, 277, 278, 307, 311, 380, 383, 413, 469, 495, 552, 609, 610, 676, 706], "q = (1/2, 1/2, 0)": [87, 94, 95, 101, 102, 106, 108, 116, 116, 121, 122, 136, 139, 163, 181, 188, 212, 219, 234, 280, 281, 310, 315, 320, 325, 344, 344, 361, 388, 453, 483, 484, 485, 554, 718, 733]}, "dispersion_cm-1": {"(ζ, 0, 0)": {"ζ = 0": [0, 0, 0, 73, 73, 86, 87, 128, 129, 129, 133, 140, 146, 149, 191, 220, 226, 233, 233, 246, 246, 252, 255, 261, 261, 268, 309, 404, 411, 527, 551, 607, 609, 609, 658, 682], "ζ = 1/2": [83, 84, 91, 94, 95, 105, 109, 114, 129, 130, 143, 147, 165, 185, 199, 224, 232, 249, 251, 262, 265, 268, 277, 278, 308, 310, 381, 382, 413, 468, 496, 552, 609, 610, 676, 706], "ζ = 1": [35, 35, 56, 56, 75, 92, 92, 94, 127, 127, 130, 130, 150, 155, 207, 223, 223, 229, 229, 246, 246, 251, 255, 255, 262, 262, 269, 402, 414, 546, 600, 607, 607, 608, 608, 686]}, "(ζ, ζ, 0)": {"ζ = 0": [0, 0, 0, 73, 73, 86, 87, 128, 129, 129, 133, 140, 146, 149, 191, 220, 226, 233, 233, 246, 246, 252, 255, 261, 261, 268, 309, 404, 411, 527, 551, 607, 609, 609, 658, 682], "ζ = 1/4": [75, 80, 87, 92, 98, 99, 108, 113, 127, 151, 153, 159, 163, 171, 191, 195, 200, 208, 244, 246, 256, 274, 283, 299, 308, 322, 349, 382, 406, 486, 510, 559, 559, 560, 705, 719], "ζ = 1/2": [87, 94, 95, 101, 102, 106, 108, 116, 116, 121, 122, 136, 139, 163, 181, 188, 212, 219, 234, 280, 281, 310, 315, 320, 325, 344, 344, 361, 388, 453, 483, 484, 485, 554, 718, 733]}, "(0, 0, ζ)": {"ζ = 0": [0, 0, 0, 73, 73, 86, 86, 128, 128, 129, 129, 133, 140, 173, 191, 220, 220, 233, 233, 246, 246, 252, 255, 255, 261, 261, 268, 403, 411, 551, 596, 607, 607, 609, 609, 687], "ζ = 1/2": [22, 22, 43, 65, 65, 90, 90, 117, 127, 127, 130, 130, 147, 161, 201, 221, 221, 232, 232, 246, 246, 252, 255, 255, 261, 261, 268, 403, 413, 548, 598, 607, 607, 608, 608, 687], "ζ = 1": [35, 35, 56, 56, 75, 92, 92, 94, 127, 127, 130, 130, 150, 155, 207, 223, 223, 229, 229, 246, 246, 251, 255, 255, 262, 262, 269, 402, 414, 546, 600, 607, 607, 608, 608, 686]}}, "density_of_states": {"bin_width_cm-1": 40, "percent_of_modes": [0, 3, 18, 12, 10, 7, 12, 8, 4, 4, 2, 1, 4, 4, 3, 2, 0, 4, 1]}, "mean_frequency_cm-1": 276, "mean_frequency_by_element_cm-1": {"Ba": 109, "Sn": 217, "O": 364}, "debye_temperature_of_the_mean_frequency_K": 529, "widest_gap_cm-1": 39, "branch_groups": [{"branches": 29, "range_cm-1": [0, 414], "kinetic_energy_percent": {"O": 49, "Ba": 31, "Sn": 20}}, {"branches": 7, "range_cm-1": [453, 733], "kinetic_energy_percent": {"O": 96}}], "zero_point_energy_meV_per_atom": 51.3, "vibrational_free_energy_meV_per_atom": {"50 K": 51, "100 K": 49, "200 K": 35, "298 K": 13, "600 K": -93, "1000 K": -291}, "vibrational_entropy_J_per_K_mol_atoms": {"50 K": 2.0, "100 K": 7.4, "200 K": 17.6, "298 K": 25.4, "600 K": 41.2, "1000 K": 53.5}, "isochoric_heat_capacity_J_per_K_mol_atoms": {"50 K": 4.7, "100 K": 11.1, "200 K": 18.0, "298 K": 20.9, "600 K": 23.7, "1000 K": 24.5}, "isochoric_specific_heat_at_298_K_J_per_g_K": 0.33, "mean_on_site_force_constant_N_per_m": {"Ba": 109, "Sn": 407, "O": 153}, "rms_displacement_along_one_axis_at_298_K_Å": {"Ba": 0.077, "Sn": 0.054, "O": 0.092}, "rms_displacement_along_one_axis_at_0_K_Å": {"Ba": 0.035, "Sn": 0.029, "O": 0.061}, "rms_displacement_by_axis_at_298_K_Å": {"Ba": {"c": 0.072, "perpendicular to c": 0.08}, "Sn": {"c": 0.057, "perpendicular to c": 0.053}, "O": {"c": 0.09, "perpendicular to c": 0.093}}}, "ground_state": {"method": "r²SCAN", "program": "dft", "energy_above_hull_meV_per_atom": 0, "magnetic_order": "none"}, "notes_on_the_results": {"notes": ["The zone's boundary is listed only where a wave doubles the cell. The softest mode there has 50% of its kinetic energy on Ba, 35% on Sn and 15% on O, and moves the atoms mostly perpendicular to c. Ba moves furthest."]}, "run_times": {"this_property": ["r²SCAN single point (12 atoms, 256 k-points): 15 s on 4 vCPUs (AMD EPYC).", "r²SCAN single point, 75 runs: from 13 s (12 atoms, 256 k-points) to 56 s (48 atoms, 64 k-points) on 16 vCPUs (AMD EPYC), summing to 43 min.", "r²SCAN DFPT permittivity and Born charges with their ground state (12 atoms, 100 k-points, further k-points of its own for the field's response): 11 s on 16 vCPUs (AMD EPYC).", "phonopy, phonon spectrum and thermal properties from given force constants (12 atoms): 4 s on 4 vCPUs (AMD EPYC).", "phonopy, phonon density of states from given force constants (12 atoms): 3 s on 4 vCPUs (AMD EPYC).", "phonopy, phonon dispersion from given force constants (12 atoms): 2 s on 4 vCPUs (AMD EPYC).", "Together these used 12 vCPU-hours."]}}